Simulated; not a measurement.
{"formula": "MgBeSn2P4", "space_group": "I-4", "property": "point defect", "of": {"defect": "Be vacancy"}, "method": {"name": "r²SCAN supercell at one k-point, searched from several starting structures in PBEsol, corrected for its size, and set against HSE06's band edges", "program": "VASP 6.6.1, with our DFT code for the band edges and the permittivity, and pydefect 0.10.1 for the correction", "known_error": "This sort of defect wasn't checked systematically, but donors' levels deeper than 0.1 eV were 0.4 eV from measured ones on average, and anion vacancies' 0.6 eV; formation energies were 0.5 eV off for Schottky and Frenkel pairs, nearly all in halides, and a like calculation of neutral oxygen vacancies was 0.8 eV off."}, "notes": ["Charges from +4 to −2 were calculated, in a supercell of 48 atoms whose images lie 10.5 Å apart. There, at one mean-value k-point, away from Γ, VASP relaxed 42 defect structures with PBEsol, and then, with r²SCAN, the best at each charge that the defect held. A relaxation stops, often at its first step in the second functional, once it is predicted to gain under 4 meV more in the first or 8 meV in the second, and that gain is counted. One that runs out of steps may have up to 50 meV left. The size correction (after Kumagai and Oba) uses a static permittivity of 11.4 to 11.7 by axis.", "At a charge of 0 or above, the vacancy's holes can bond the anions around it in many ways. So further starting structures brought those anions together, or moved one towards the empty site. The most promising new structures, if any, were also relaxed in r²SCAN, and count where it finds them clearly lower. A still lower one isn't ruled out.", "The remaining notes are on the crystal's structure and ground state.", "The gap in r²SCAN is typically 20 to 30% too narrow, by our tests."], "values": {"host_band_gap_eV": 1.88, "stable_charges": [2, 1, 0, -2], "transition_levels": [{"charges": "+2/+1", "above_valence_band_eV": 0.38, "below_conduction_band_eV": 1.5}, {"charges": "+1/0", "above_valence_band_eV": 0.68, "below_conduction_band_eV": 1.2}, {"charges": "0/-2", "above_valence_band_eV": 1.03, "below_conduction_band_eV": 0.85}], "formation_energy_with_fermi_level_at_valence_band_top_eV": {"+4": 1.75, "+3": 1.42, "+2": 0.96, "+1": 1.34, "0": 2.01, "-1": 3.34, "-2": 4.07}, "formation_energy_with_fermi_level_in_mid_gap_eV": 2.01, "growth_for_these_energies": {"favours_the_defect": "most", "chemical_potentials_from_elements_at_0_K_eV": {"Be": -0.87}, "in_equilibrium_with": ["the phases into which the crystal would decompose, in its place", "elemental Sn", "solid BeP₂ from the Materials Project", "solid MgSnP₂ from the Materials Project", "solid MgP₄ from the Materials Project"]}, "opposite_growth": {"chemical_potentials_from_elements_at_0_K_eV": {"Be": -0.77}, "in_equilibrium_with": ["the phases into which the crystal would decompose, in its place", "elemental Sn", "solid BeP₂ from the Materials Project", "solid MgSnP₂ from the Materials Project", "solid Mg₃P₂ from the Materials Project"], "adds_to_formation_energy_eV": 0.1}, "unpaired_electrons": {"+2": 0, "+1": 1, "0": 0, "-2": 0}, "capture_of_a_carrier": {"charge_before": -1, "captures": "electron", "zero_phonon_line_eV": 1.15, "relaxation_energy_eV": 1.0, "mean_phonon_energy_meV": null, "huang_rhys_factor": null, "classical_barrier_to_nonradiative_capture_eV": null, "emission_peak_if_radiative_eV": null, "emission_width_at_300_K_eV": null}}, "structure": {"cell": {"a": 5.613, "c": 11.34}, "sites": [["Mg", "2a", 0, 0, 0], ["Be", "2c", 0, 0.5, 0.25], ["Sn", "2b", 0, 0, 0.5], ["Sn", "2d", 0, 0.5, 0.75], ["P", "8g", 0.2251, 0.2739, 0.1346]], "relaxed_in": "r²SCAN", "starting_structure": "a calculated one from the Open Quantum Materials Database"}, "ground_state": {"method": "r²SCAN", "program": "our DFT code", "energy_above_hull_meV_per_atom": 30, "magnetic_order": "none"}, "notes_on_the_results": {"notes": ["Aligned by the mean electrostatic potential, HSE06's valence-band top lies 0.28 eV below r²SCAN's, and its conduction-band bottom 0.14 eV above r²SCAN's, whose gap is 1.46 eV with the supercell's settings. These values leave out spin–orbit coupling, which narrows the ground state's gap by 0.02 eV. Unless it is said below, a deep level stays put while those edges move, so its depth changes by that edge's shift.", "The level (0/−2) takes more than one electron at once (negative U), and there the charge −1 lies 0.30 eV higher.", "At a charge of −2, its 4 nearest P (at first 2.22 Å away) move about 0.05 Å inwards. At a charge of 0, one P atom nearby moves 2.2 Å, into the empty site, and then has 3 P at 2.21 to 2.28 Å. At a charge of +1, with one unpaired electron and 46% of the atoms' spin on two Sn, one P atom nearby moves 2.2 Å, into the empty site, and then has 3 P at 2.22 to 2.26 Å. At a charge of +2, one P atom nearby moves 2.2 Å, into the empty site, and then has 3 P at 2.22 to 2.26 Å.", "At a charge of +4 it or the atoms near it can rearrange, but the best such structure that was found misses being stable by 0.78 eV where it comes nearest: one P atom nearby moves 2.2 Å, into the empty site, and then has 3 P at 2.22 to 2.26 Å.", "These energies put the crystal 30 meV per atom above its competing phases of other formulas, which is within the functional's error, so it is taken as level with them, which narrows the chemical potentials' range or fixes them.", "At a charge of −1 the defect can capture an electron from the conduction-band bottom, which frees 1.15 eV. The atoms then rearrange, by 12.8 amu^½ Å in mass-weighted distance, and give 1.00 eV to phonons, so the emission peaks at 0.15 eV. An atom moves by 1.5 Å or more, so that distance is too long if a like site lies nearer. By the forces that set off that motion, the phonons' mean energy is 14 meV, and so the Huang–Rhys factor is 70. That makes the band 0.28 eV wide at half its height in the cold, and 0.54 eV at 300 K. The two states' parabolas cross 0.01 eV up, which is the classical barrier to capture without light. Any error in HSE06's gap passes into these energies. This capture is at the level (−1/−2), 0.73 eV above the valence-band top and 1.15 eV below the conduction-band bottom. That isn't among the levels above, since the state at a charge of −1 misses being stable by 0.30 eV where it comes nearest. In that state, with one unpaired electron and 64% of the atoms' spin on two P, one P atom nearby moves 2.0 Å, into the empty site, and then has 2 P at 2.21 to 2.25 Å. One pair of parabolas doesn't describe so long a move, so the phonons' energy, the Huang–Rhys factor and the barrier can't be trusted. By these energies so much of what the capture frees goes to phonons that it would hardly give light, so its peak and width are only for information. In our tests in GaN, this method's emission peaks were 0.15 to 0.9 eV too low.", "The size correction reaches 1.9 eV, so the energy at a charge of +4 is less sure. At a charge of 0, +1 and +2 it has in effect become P on Be's site beside a vacancy of P. No barrier to that change was calculated, so a plain vacancy may persist, with other levels. Only the nearest neighbours are listed, so longer bonds may be left out."]}, "run_times": {"this_property": ["Our DFT code, r²SCAN single point (8 atoms, 4×4×4 k-mesh): 4 s on 4 vCPUs (AMD EPYC).", "Our DFT code, HSE06 single point with band energies (8 atoms, 75 k-points, bands at 3 k-points): 85 s on 16 vCPUs (Intel Xeon).", "Our DFT code, r²SCAN single point with band energies (8 atoms, 5×5×5 k-mesh, bands at 4 k-points): 6 s on 4 vCPUs (Intel Xeon 6975P-C).", "Our DFT code, r²SCAN DFPT Γ-point phonons, permittivity and Born charges with their ground state (8 atoms, 75 k-points, further k-points of its own for the field's response): 62 s on 4 vCPUs (Intel Xeon Platinum 8488C).", "pydefect, finite-size charge corrections, 46 runs: 2 to 4 s each on 4 vCPUs, summing to 1.9 min.", "Its runs, timed or not, include those on the perfect crystal, and any on an element, but not those behind its hull of competing phases."]}}